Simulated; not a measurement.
{"formula": "Cu2ZnSiS4", "space_group": "Pc", "property": "point defect", "of": {"defect": "N on S's site", "site": ["S", "2a", 0.1566, 0.175, 0.5034]}, "method": {"name": "HSE06 supercell at one k-point, with the atoms held where r²SCAN left them after a search in PBEsol, and corrected for its size", "program": "VASP 6.6.1, with our DFT code for the band gap and the permittivities, and pydefect 0.10.1 for the correction", "known_error": "Only two deep acceptors' levels were checked, which were 0.06 and 0.13 eV deeper than measured; it binds localised holes less deeply than our study in r²SCAN, by up to 2 eV in the widest gaps."}, "notes": ["Only the nearest neighbours are listed, so longer bonds may be left out.", "The remaining notes are on the crystal's structure and ground state.", "r²SCAN puts Cu's and Ag's filled d levels too high, so such a compound's gap is typically 0.6 to 1.1 eV too narrow, and can close."], "caution": "Some of these results are doubtful; see the notes after them.", "values": {"host_band_gap_eV": 3.05, "stable_charges": [0, -1], "further_charges_may_be_stable": true, "transition_levels": [{"charges": "0/-1", "above_valence_band_eV": 0.63, "below_conduction_band_eV": 2.42}]}, "structure": {"cell": {"a": 6.112, "b": 6.368, "c": 9.575, "beta": 129.64}, "sites": [["Cu", "2a", 0, 0.1542, 0], ["Cu", "2a", 0.2458, 0.329, 0.7508], ["Zn", "2a", 0.747, 0.3254, 0.2467], ["Si", "2a", 0.5033, 0.1732, 0.499], ["S", "2a", 0.1566, 0.175, 0.5034], ["S", "2a", 0.3762, 0.3297, 0.2586], ["S", "2a", 0.6209, 0.1424, 0.9947], ["S", "2a", 0.8625, 0.3263, 0.7397]], "relaxed_in": "r²SCAN", "starting_structure": "a calculated one from the Materials Project"}, "ground_state": {"method": "r²SCAN", "program": "our DFT code", "energy_above_hull_meV_per_atom": 0, "magnetic_order": "none"}, "notes_on_the_results": {"notes": ["Charges from +1 to −1 were calculated, in a supercell of 64 atoms whose images lie 11.5 Å apart. There, at one mean-value k-point, away from Γ, VASP relaxed eight defect structures with PBEsol, and then, with r²SCAN, the best at each charge that the defect held. A relaxation stops, often at its first step in the second functional, once it is predicted to gain under 4 meV more in the first or 8 meV in the second, and that gain is counted. One that runs out of steps may have up to 50 meV left. The size correction (after Kumagai and Oba) uses a static permittivity of 8.5 to 9.0 by axis. Of three sites it is on the one that is lowest at a charge of −1, by 0.01 and 0.10 eV in PBEsol. Its other charges were started only there, and on another site its levels may differ. Of the four sites that S has, only three were calculated.", "VASP then ran HSE06 on three of the defect's structures and on the perfect cell, with the atoms held. Those are the states that were stable in r²SCAN or might become so, and the hybrid hasn't tested any other charge. The valence-band top is the perfect cell's highest level, moved by r²SCAN's step from its k-point to the true top, and the gap of 3.1 eV is HSE06's by our DFT code.", "As the Fermi level rises through the gap, the defect's charge goes from 0 to −1. (0/−1) lies 0.63 eV above the valence-band top and 2.42 eV below the conduction-band bottom. No positive state was found to be stable in the gap (but no starting structure put a second hole into the first one's distortion).", "Counting from the valence-band top, the study from r²SCAN's energies, in the same gap, has (0/−1) at 0.72 eV. That study's energy at a charge of 0 isn't plain r²SCAN's, whose self-interaction tends to spread a carrier. The trapped hole's energy is taken from its orbital, as calculated in the same structure without that carrier.", "At a charge of −1, it has 1 Si at 1.68 Å, 1 Zn at 1.95 Å and 2 Cu at 2.01 Å, where S had 1 Si at 2.15 Å, 2 Cu at 2.29 Å and 1 Zn at 2.32 Å. At a charge of 0, with one unpaired electron and 79% of the atoms' spin on two Cu and one N, it has 1 Si at 1.71 Å, 2 Cu at 1.96 Å and 1 Zn at 1.99 Å, where S had 1 Si at 2.15 Å, 2 Cu at 2.29 Å and 1 Zn at 2.32 Å.", "With self-interaction taken out, the study in r²SCAN traps a hole 0.72 eV from the valence-band top, at a charge of 0. Methods can differ by half an eV or more on such a carrier, even on one structure.", "HSE06 often makes so wide a gap too narrow, by a few tenths of an eV or, in the widest, by over 2 eV, so levels may lie further from one edge or both than is given, and one just inside the true gap may be missed."]}, "run_times": {"this_property": ["Our DFT code, r²SCAN single point (16 atoms, 36 k-points): 18 s on 4 vCPUs (Intel Xeon Platinum 8488C).", "Our DFT code, HSE06 single point with band energies (16 atoms, 36 k-points, bands at 3 k-points): 1.7 min on 16 vCPUs (AMD EPYC).", "Our DFT code, r²SCAN single point with band energies (16 atoms, 64 k-points, bands at 4 k-points): 24 s on 4 vCPUs (AMD EPYC).", "Our DFT code, r²SCAN DFPT Γ-point phonons, permittivity and Born charges with their ground state (16 atoms, 54 k-points, further k-points of its own for the field's response): 7.7 min on 4 vCPUs (Intel Xeon Platinum 8259CL).", "pydefect, finite-size charge corrections, 15 runs: 2 to 3 s each on 4 vCPUs, summing to 31 s.", "Its runs, timed or not, include those on the perfect crystal, and the semilocal search for the defect's structures."]}}